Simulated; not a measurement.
{"formula": "BaMg2Sb2", "space_group": "P-3m1", "property": "point defect", "of": {"defect": "interstitial Sb"}, "method": {"name": "r²SCAN+rVV10 supercell at one k-point, searched from several starting structures in PBEsol, corrected for its size, and set against HSE06's band edges", "program": "VASP 6.6.1, with our DFT code for the band edges and the permittivity, and pydefect 0.10.1 for the correction"}, "notes": ["Charges from +3 to −3 were calculated, in a supercell of 50 atoms whose images lie 11.6 Å apart. There, at one mean-value k-point, away from Γ, VASP relaxed 26 defect structures with PBEsol, and then, with r²SCAN+rVV10, the best at each charge that the defect held. A relaxation stops, often at its first step in the second functional, once it is predicted to gain under 4 meV more in the first or 8 meV in the second, and that gain is counted. One that runs out of steps may have up to 50 meV left. The size correction (after Kumagai and Oba) uses a static permittivity of 13.7 to 15.5 by axis.", "The remaining notes are on the crystal's structure and ground state.", "Without spin–orbit coupling, a narrow gap in r²SCAN+rVV10 of a compound of Sb, Te, Hg or Tl can be too wide as well as too narrow.", "With spin–orbit coupling a gap in r²SCAN+rVV10 is usually too narrow, so it needn't be nearer the real one than the gap without."], "caution": "Some of these results are doubtful; see the notes after them.", "structure": {"cell": {"a": 4.773, "c": 8.145}, "sites": [["Ba", "1a", 0, 0, 0], ["Mg", "2d", "1/3", "2/3", 0.3764], ["Sb", "2d", "1/3", "2/3", 0.7316]], "relaxed_in": "r²SCAN+rVV10", "starting_structure": "a measured one from the Crystallography Open Database"}, "values": {"host_band_gap_eV": 1.36, "stable_charges": null, "transition_levels": [{"charges": "+3/+2", "above_valence_band_eV": 0.19, "below_conduction_band_eV": 1.17}, {"charges": "+2/+1", "above_valence_band_eV": 0.42, "below_conduction_band_eV": 0.94}, {"charges": "+1/0", "above_valence_band_eV": null, "below_conduction_band_eV": null}, {"charges": "0/-1", "above_valence_band_eV": null, "below_conduction_band_eV": null}], "formation_energy_with_fermi_level_at_valence_band_top_eV": {"+3": 1.03, "+2": 1.23, "+1": 1.65, "0": null, "-1": 3.64}, "formation_energy_with_fermi_level_in_mid_gap_eV": null, "growth_for_these_energies": {"favours_the_defect": "most", "chemical_potentials_from_elements_at_0_K_eV": {"Sb": 0.0}, "in_equilibrium_with": ["elemental Sb"]}, "opposite_growth": {"chemical_potentials_from_elements_at_0_K_eV": {"Sb": -1.88}, "in_equilibrium_with": ["elemental Mg", "solid Ba₂MgSb₂ (structure by analogy)"], "adds_to_formation_energy_eV": 1.88}, "unpaired_electrons": {"+3": 0, "+2": 1, "+1": 0, "0": 1, "-1": null}}, "ground_state": {"method": "r²SCAN+rVV10", "program": "our DFT code", "energy_above_hull_meV_per_atom": 0, "magnetic_order": "none"}, "notes_on_the_results": {"notes": ["Aligned by the mean electrostatic potential, HSE06's valence-band top lies 0.17 eV below r²SCAN+rVV10's, and its conduction-band bottom 0.09 eV above r²SCAN+rVV10's, whose gap is 1.10 eV with the supercell's settings. These values leave out spin–orbit coupling, which narrows the ground state's gap by 0.21 eV. Unless it is said below, a deep level stays put while those edges move, so its depth changes by that edge's shift.", "The charges' crossing (+1/−1) lies 1.00 eV above the valence-band top.", "At a charge of −1, it has 6 Mg at 2.82 to 3.24 Å, 1 Sb at 2.93 Å and 1 Ba at 3.57 Å. At a charge of +1, it has 6 Mg at 3.05 to 3.08 Å, 6 Sb at 3.24 to 3.65 Å and 2 Ba at 4.04 Å. At a charge of +2, with one unpaired electron and 44% of the atoms' spin on one Sb, it has 6 Mg at 3.11 Å, 6 Sb at 3.25 to 3.47 Å and 2 Ba at 4.09 Å. At a charge of +3, it has 6 Mg at 3.14 to 3.17 Å, 6 Sb at 3.25 to 3.31 Å and 2 Ba at 4.13 Å. At a charge of 0 the defect has the localised electron. 33% of its orbital is on one Sb, with 33% in all on two more Sb nearby. The first Sb's 6 bonds to Mg, of 3.05 to 3.08 Å, shorten by 0.04 Å, and its 2 bonds to Ba, of 4.04 Å, shorten by 0.06 Å.", "The following capture's numbers are only for information, and aren't settled, since the energy of one of its two charges isn't. At a charge of 0 the defect can capture a hole from the valence-band top, which frees 0.82 eV. The atoms then move, by 3.7 amu^½ Å in mass-weighted distance, and give 0.32 eV to phonons, so the emission peaks at 0.49 eV. Of that relaxation, 0.07 eV is the correction for the cell's size, mostly for the ions' polarisation beyond it. The motion and its forces are only those within the cell. By the forces that set off that motion, the phonons' mean energy is 18 meV, and so the Huang–Rhys factor is 18. That makes the band 0.18 eV wide at half its height in the cold, and 0.31 eV at 300 K. The two states' parabolas cross 0.19 eV up, which is the classical barrier to capture without light. Any error in HSE06's gap passes into these energies.", "The spin isn't settled, since with two unpaired electrons the charge of −1 lies only about 0.04 eV higher than with none. That near the valence-band top, and at so high a charge, (+3/+2) may not lie in the gap at all, given the error of the correction for the cell's size. The search stops at a charge of +3, though the defect has more electrons to lose. So a level may be missing, and the formation energy too high where the Fermi level is low. Not every starting structure settled in the search for a distortion that traps an electron at a charge of +1, so a lower state at a charge of 0 may have been missed.", "At a charge of 0 the electron is loosely trapped. In our tests such ones came out up to 1.1 eV deeper than in HSE06, so that charge's energy and levels aren't settled. That charge may be the lowest in mid-gap, so the energy there isn't settled.", "These numbers aren't settled, and are only for information. The charges that came out stable are +3, +2, +1, 0 and −1. With the Fermi level at the valence-band top, the formation energy came out at 2.46 eV at a charge of 0, 5.10 eV at −2 and 6.77 eV at −3. A localised carrier's energy is from an orbital of the distorted cell without it, and moves with its band edge from r²SCAN to HSE06. Counted from the valence-band top, the runs put the level (+1/0) at 0.81 eV and the level (0/−1) at 1.18 eV. In mid-gap the formation energy came out at 2.33 eV.", "The size correction reaches 1.7 eV, so the energy at a charge of +3 is less sure. The charge +2 is stable by only 0.11 eV, which is within this method's error, so it may not be stable at all. Each charge's spin was chosen at a k-point that splits degenerate levels, and in PBEsol unless another came close there, so a higher one may be the true one. Only its likeliest places were calculated, so a lower one may have been missed. Only the nearest neighbours are listed, so longer bonds may be left out.", "The remaining notes are on the crystal's structure and ground state.", "Learned potentials relaxed some other structures of this formula and put them higher, and DFT didn't calculate them, so one may still be lower."], "on_the_method": {"known_error": "This sort of defect wasn't checked systematically, but donors' levels deeper than 0.1 eV were 0.4 eV from measured ones on average, and anion vacancies' 0.6 eV; formation energies were 0.5 eV off for Schottky and Frenkel pairs, nearly all in halides, and a like calculation of neutral oxygen vacancies was 0.8 eV off."}}, "run_times": {"this_property": ["Our DFT code, r²SCAN single point, 2 runs (5 atoms): 6 s (75 k-points) and 9 s (288 k-points) on 4 vCPUs.", "Our DFT code, r²SCAN single point with band energies, 3 runs (5 atoms, 75 k-points): from 7 s (bands at 18 k-points) to 12 s (bands at 68 k-points) on 4 vCPUs (AMD EPYC), summing to 30 s.", "Our DFT code, HSE06 single point with band energies (5 atoms, 144 k-points, bands at 2 k-points): 50 s on 16 vCPUs (AMD EPYC).", "Our DFT code, r²SCAN single point with band energies (5 atoms, 144 k-points, bands at 4 k-points): 7 s on 4 vCPUs (AMD EPYC).", "Our DFT code, r²SCAN DFPT Γ-point phonons, permittivity and Born charges with their ground state (5 atoms, 144 k-points, 405-point k-mesh for the density and further k-points of its own for the field's response): 33 s on 16 vCPUs (AMD EPYC).", "pydefect, finite-size charge corrections, 37 runs: 2 to 3 s each on 4 vCPUs, summing to 85 s.", "Its runs, timed or not, include those on the perfect crystal, and any on an element, but not those behind its hull of competing phases."]}}